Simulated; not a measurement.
{"formula": "Ba5B4O10F2", "space_group": "C2/c", "property": "elastic stiffness", "method": {"name": "r²SCAN, from the stresses under strains of about 1% with the atoms relaxed, at 0 K", "program": "dft", "known_error": "In our tests of r²SCAN on semiconductors and insulators without moments, the bulk modulus was typically 6% from the measured one (167 crystals), and the shear modulus 4%, mostly too high (57)."}, "notes": ["The constants are the independent ones, in Voigt's notation, with x along a and y in the plane of a and b.", "The first three moduli are a polycrystal's, as Hill's means of Reuss's and Voigt's bounds, and they give the sound speeds and the Debye temperature. The hydrostatic bulk modulus is a single crystal's, in the limit of zero pressure. The minimum conductivity is Cahill's estimate of what vibrations alone would carry in the same solid fully disordered, at high temperature, and isn't the crystal's.", "An elastically stable crystal can still have unstable vibrations.", "The remaining notes are on the crystal's structure and ground state.", "The gap in r²SCAN is typically 20 to 30% too narrow, by our tests."], "values": {"bulk_modulus_GPa": 68.6, "shear_modulus_GPa": 25.9, "young_modulus_GPa": 69.0, "poisson_ratio": 0.33, "elastically_stable": true, "elastic_constants_GPa": {"C11": 91.9, "C12": 53.3, "C13": 47.9, "C22": 125, "C23": 57.4, "C33": 94.2, "C44": 27.7, "C55": 32.1, "C66": 22.1, "C15": 1.6, "C25": 0.2, "C35": 7.2, "C46": -4.6}, "density_g_per_cm3": 4.87, "hydrostatic_bulk_modulus_GPa": 67.3, "bulk_modulus_bounds_GPa": [67.3, 69.8], "shear_modulus_bounds_GPa": [25.3, 26.5], "universal_anisotropy_index": 0.29, "bulk_over_shear_modulus": 2.65, "young_moduli_along_x_y_z_GPa": [61.1, 81.0, 58.6], "linear_compressibilities_along_x_y_z_per_TPa": [6.31, 2.57, 5.97], "longitudinal_sound_speed_km_per_s": 4.6, "transverse_sound_speed_km_per_s": 2.31, "mean_sound_speed_km_per_s": 2.59, "debye_temperature_K": 312, "minimum_lattice_thermal_conductivity_W_per_m_K": 0.84}, "structure": {"cell": {"a": 20.719, "b": 7.129, "c": 8.594, "beta": 95.05}, "sites": [["Ba", "4e", 0, 0.0537, 0.25], ["Ba", "8f", 0.0851, 0.3838, 0.607], ["Ba", "8f", 0.1998, 0.1127, 0.3065], ["B", "8f", 0.0943, 0.1828, 0.994], ["B", "8f", 0.1882, 0.3685, 0.9155], ["O", "8f", 0.0417, 0.2681, 0.9186], ["O", "8f", 0.0958, -0.0008, 0.54], ["O", "8f", 0.1503, 0.2983, 0.0346], ["O", "8f", 0.187, 0.2637, 0.7833], ["O", "8f", 0.2204, 0.469, 0.4414], ["F", "8f", 0.0805, 0.3235, 0.3033]], "relaxed_in": "r²SCAN", "starting_structure": "a measured one from the Crystallography Open Database"}, "ground_state": {"method": "r²SCAN", "program": "dft", "energy_above_hull_meV_per_atom": 0, "magnetic_order": "none"}, "run_times": {"this_property": ["r²SCAN relaxation in a fixed cell for the elastic constants, 4 runs (42 atoms, 36 k-points, 7 steps): 72 s to 2.1 min each on 4 vCPUs (AMD EPYC), summing to 7.1 min.", "r²SCAN relaxation in a fixed cell for the elastic constants, 5 runs (42 atoms, 36 k-points): from 22 s (4 steps) to 50 s (7 steps) on 16 vCPUs (AMD EPYC), summing to 3.4 min.", "Together these used 83 vCPU-minutes."]}}